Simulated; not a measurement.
{"formula": "Lu2SiO5", "space_group": "P2_1/c", "property": "point defect", "of": {"defect": "O vacancy", "site": ["O", "4e", 0.3993, 0.704, 0.5031]}, "method": {"name": "HSE06 supercell at one k-point, with the atoms held where r²SCAN left them after a search in PBEsol, and corrected for its size", "program": "VASP 6.6.1, with our DFT code for the band gap and the permittivities, and pydefect 0.10.1 for the correction", "known_error": "Seven anion vacancies' levels were 0.5 eV from measured ones on average."}, "notes": ["Charges from +2 to 0 were calculated, in a supercell of 128 atoms whose images lie 12.1 Å apart. There, at one mean-value k-point, away from Γ, VASP relaxed eight defect structures with PBEsol, and then, with r²SCAN, the best at each charge that the defect held. A relaxation stops, often at its first step in the second functional, once it is predicted to gain under 4 meV more in the first or 8 meV in the second, and that gain is counted. One that runs out of steps may have up to 50 meV left. The size correction (after Kumagai and Oba) uses a static permittivity of 10.6 to 12.7 by axis. Of three sites it is on the one that is lowest at a charge of +2, by 0.03 and 0.60 eV in PBEsol. Its other charges were started only there, and on another site its levels may differ. Of the five sites that O has, only three were calculated.", "Only the nearest neighbours are listed, so longer bonds may be left out.", "The remaining notes are on the crystal's structure and ground state.", "A real form can lie above another if it is made at high pressure or temperature. DFT can also misrank two forms, as r²SCAN puts rutile above anatase, and hcp Co above bcc.", "The gap in r²SCAN is typically 20 to 30% too narrow, by our tests."], "caution": "Some of these results are doubtful; see the notes after them.", "structure": {"cell": {"a": 9.044, "b": 6.636, "c": 6.609, "beta": 101.55}, "sites": [["Lu", "4e", 0.0328, 0.1187, 0.2296], ["Lu", "4e", 0.3557, 0.141, 0.0082], ["Si", "4e", 0.2978, 0.5966, 0.0002], ["O", "4e", 0.1081, 0.1216, 0.925], ["O", "4e", 0.1152, 0.6455, 0.9769], ["O", "4e", 0.2884, 0.0599, 0.3023], ["O", "4e", 0.3565, 0.0632, 0.6842], ["O", "4e", 0.3993, 0.704, 0.5031]], "relaxed_in": "r²SCAN", "starting_structure": "a measured one from the Crystallography Open Database"}, "values": {"host_band_gap_eV": 6.35, "stable_charges": [2, 0], "further_charges_may_be_stable": true, "transition_levels": [{"charges": "+2/0", "above_valence_band_eV": 3.47, "below_conduction_band_eV": 2.88}]}, "ground_state": {"method": "r²SCAN", "program": "our DFT code", "energy_above_hull_meV_per_atom": 19, "magnetic_order": "none"}, "notes_on_the_results": {"notes": ["VASP then ran HSE06 on three of the defect's structures and on the perfect cell, with the atoms held. Those are the states that were stable in r²SCAN or might become so, and the hybrid hasn't tested any other charge. The valence-band top is the perfect cell's highest level, moved by r²SCAN's step from its k-point to the true top, and the gap of 6.3 eV is HSE06's by our DFT code.", "As the Fermi level rises through the gap, the defect's charge goes from +2 to 0. (+2/0) lies 3.47 eV above the valence-band top and 2.88 eV below the conduction-band bottom. It takes more than one electron at once (negative U), and there the charge +1 lies 0.56 eV higher. No negative state was found to be stable in the gap.", "Counting from the valence-band top, the study from r²SCAN's energies, in the same gap, has (+2/0) at 3.39 eV.", "At a charge of +2, one O atom nearby moves 2.3 Å, to lie between two empty sites, and then has 1 Si at 1.60 Å and 2 Lu at 2.19 to 2.41 Å, while one other O atom moves 2.2 Å towards the site. At a charge of 0, its nearest Si (at first 1.61 Å away) moves about 0.15 Å inwards.", "No run was made at a negative charge, since the search stops where PBEsol shows no level of the defect's own for more electrons, so such a state isn't ruled out.", "HSE06 often makes so wide a gap too narrow, by a few tenths of an eV or, in the widest, by over 2 eV, so levels may lie further from one edge or both than is given, and one just inside the true gap may be missed.", "The remaining notes are on the crystal's structure and ground state.", "The crystal lies 19 meV per atom above another structure of this formula, a measured one (COD 2300211) in space group C2/c."]}, "run_times": {"this_property": ["Our DFT code, r²SCAN single point (32 atoms, 24 k-points): 24 s on 4 vCPUs (AMD EPYC).", "Our DFT code, HSE06 single point with band energies (32 atoms, 18 k-points, bands at 2 k-points): 2.9 min on 16 vCPUs (AMD EPYC).", "Our DFT code, r²SCAN single point with band energies (32 atoms, 54 k-points, bands at 4 k-points): 13 s on 16 vCPUs (AMD EPYC).", "Our DFT code, r²SCAN DFPT Γ-point phonons, permittivity and Born charges with their ground state (32 atoms, 24 k-points, further k-points of its own for the field's response): 2.2 min on 16 vCPUs (AMD EPYC).", "pydefect, finite-size charge corrections, 10 runs: 2 to 3 s each on 4 vCPUs, summing to 21 s.", "Its runs, timed or not, include those on the perfect crystal, and the semilocal search for the defect's structures."]}}